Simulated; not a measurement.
{"formula": "ErFe4B", "space_group": "P6/mmm", "property": "magnetic moments under pressure", "method": {"name": "r²SCAN, from cells of slightly less and more volume with the shape and atoms relaxed, at 0 K", "program": "our DFT code", "known_error": "In our tests of r²SCAN on three strongly magnetic metals, the net moment's fall with pressure was within 12% of the measured one in two of them, but three times too small in YFe₂, and in 29 crystals whose d ln m/d ln V was 1 or more, another meta-GGA found no magnetic order in half, and typically differed by a factor of two in the rest; none of those tests used our PAW files with 4f in the core."}, "notes": ["The remaining notes are on the crystal's structure and ground state.", "Er is calculated as trivalent, with its 4f electrons held in the core, so their moment and levels are left out. Its PAW file is pslibrary's, regenerated with an added f projector that was set by agreement with VASP.", "r²SCAN puts the magnetic metals Cr, Fe and Co too low in energy beside many of their compounds, so one that has been made can seem unstable, most of all where that element is among its competing phases.", "r²SCAN can give a metal moments that are too large, or that the real one lacks, and can choose the wrong order."], "structure": {"cell": {"a": 5.037, "c": 7.04}, "sites": [["Er", "1a", 0, 0, 0], ["Er", "1b", 0, 0, 0.5], ["Fe", "2c", "1/3", "2/3", 0], ["Fe", "6i", 0.5, 0, 0.285], ["B", "2d", "1/3", "2/3", 0.5]], "relaxed_in": "r²SCAN", "starting_structure": "a measured one from the Crystallography Open Database"}, "values": {"log_moment_slope_with_log_volume": 0.78, "hydrostatic_bulk_modulus_GPa": 155}, "ground_state": {"method": "r²SCAN", "program": "our DFT code", "energy_above_hull_meV_per_atom": 19, "magnetic_order_without_4f_moments": "ferromagnetic"}, "notes_on_the_results": {"notes": ["With 2% less and more volume (steps of 0.02 in ln V), and the shape and atoms relaxed, in the same magnetic order, the pressure changes by +3.25 and −2.94 GPa, which is a bulk modulus of 155 GPa. Each 1% of volume changes a by 0.35% and c by 0.29%.", "The integral of the spin density's size, which is 1.85 μB per atom, changes by −1.55% when squeezed and by +1.57% when stretched, so d ln m/d ln V is 0.78. The net moment changes by −0.087 and +0.094 μB per formula unit."]}, "run_times": {"this_property": ["Our DFT code, r²SCAN relaxation in a fixed cell, 7 runs (12 atoms, 700 k-points, spin-polarised): from 14 s (1 step) to 25 s (3 steps) on 16 vCPUs (AMD EPYC), summing to 2.2 min."]}}